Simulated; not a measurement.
{"formula": "YAlSe3", "space_group": "Pm", "property": "Bader charges", "method": {"name": "r²SCAN+rVV10, with Bader's analysis of the density", "program": "our DFT code", "known_error": "In our tests on over 100 crystals, our DFT code's and VASP's mean charges of an element differed by 0.01 e in the median, and by about 0.3 e at most, in perchlorates, where our DFT code's match a calculation with all the electrons."}, "notes": ["Sites are numbered by element in the order of the structure's list, and are given only where an element's atoms differ by 0.05 e or more.", "A Bader charge is not an oxidation state: in a salt it's usually smaller, and in an alloy it also counts how the atoms share the space.", "Our own script averages the atoms' charges, and gives any maximum of the density on a bond between two like atoms of a non-metal or metalloid to those atoms.", "The remaining notes are on the crystal's structure and ground state.", "The gap in r²SCAN+rVV10 is typically 20 to 30% too narrow, by our tests."], "caution": "The crystal's structure or ground state is in some doubt; see the notes after the results.", "values": {"mean_charges_e": {"Y": 1.94, "Al": 2.23, "Se": -1.39}, "charges_of_unlike_sites_e": {"Se1": -1.48, "Se2": -1.43, "Se3": -1.3, "Se4": -1.33, "Se5": -1.31, "Se6": -1.47}, "mean_basin_volumes_Å3": {"Y": 15.8, "Al": 6.2, "Se": 38.5}}, "structure": {"cell": {"a": 7.271, "b": 3.862, "c": 10.435, "beta": 106.99}, "sites": [["Y", "1a", 0, 0, 0], ["Y", "1a", 0.2979, 0, 0.378], ["Al", "1b", 0.4366, 0.5, 0.0087], ["Al", "1b", 0.58, 0.5, 0.6494], ["Se", "1a", 0.4835, 0, 0.1542], ["Se", "1a", 0.7009, 0, 0.5586], ["Se", "1b", 0.0498, 0.5, 0.2097], ["Se", "1b", 0.136, 0.5, 0.8523], ["Se", "1b", 0.246, 0.5, 0.5571], ["Se", "1b", 0.6823, 0.5, 0.8941]], "relaxed_in": "r²SCAN+rVV10", "starting_structure": "a calculated one from the Alexandria database"}, "ground_state": {"method": "r²SCAN+rVV10", "program": "our DFT code", "energy_above_hull_meV_per_atom": 65, "magnetic_order": "none"}, "notes_on_the_results": {"notes": ["The remaining notes are on the crystal's structure and ground state.", "Another structure of this formula, one from Alexandria in space group Pm too but with its atoms arranged differently, lies 40 meV per atom below the crystal."]}, "run_times": {"this_property": ["Our DFT code, r²SCAN+rVV10 single point with Bader charges (10 atoms, 140 k-points): 22 s on 16 vCPUs (Intel Xeon)."]}}